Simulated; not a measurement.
{"series": "Films of Ti3AlC2 (312 MAX phase) with diffuse faces", "what_changes": "the face and the current's direction", "about": "These values are gathered from the members' own records, and the series may have further members that aren't given here. A pair of members is compared in the methods that have both. The methods disagree on it if two put it in opposite orders, each by more than any stated margin, and it's otherwise too close to tell if one is within that margin. Signs are counted likewise. A percentage is null where the mean size is within the margin. Agreement between methods doesn't show that they're right.", "quantities": [{"quantity": "the resistivity at 10 nm and 295 K, in µΩ cm", "methods_and_checks": ["Plane-wave PAW DFT, on perfect crystals, each at its functional's own 0 K lattice. Each film or square line is a flawless single crystal at 295 K, with the bulk's bands, and with walls that are assumed to scatter every electron diffusely. Grain boundaries, liners, surface states and confinement are left out, so the narrowest widths only show that model's limit. It's solved in the relaxation-time approximation, in which each state takes the transport time of the nearest patch of the Fermi surface in the bulk's full Boltzmann solution for scattering by phonons. A mean is over 192 evenly spread orientations, as for long grains in series. This model passed its lab check on elemental metals' films. With diffuse faces the main method differed from 16 measured rises in resistivity of thin single-crystal films, of 6 elemental metals and nearly all from one laboratory, by 39% on average (12 too low), where our limit for passing is 50%, and gave about half of the one magnet's. It differed from 12 less certain values by a factor of 1.5 on average. An earlier study of this model missed a stricter limit on more films. Lines are unchecked. No compound has a firm check. The indices count a conventional cell whose a, b and c are 3.07, 3.07 and 18.63 Å."], "members": [{"member": "(0001), with the current along [11-20]", "r²SCAN": 14.8, "PBEsol": 14.1, "RPBE": 15.7}, {"member": "(0001), with the current at right angles to [11-20]", "r²SCAN": 14.8, "PBEsol": 14.1, "RPBE": 15.7}, {"member": "(10-10), with the current along [-12-10]", "r²SCAN": 21.3, "PBEsol": 20.3, "RPBE": 22.2}, {"member": "(10-10), with the current at right angles to [-12-10]", "r²SCAN": 107.0, "PBEsol": 99.6, "RPBE": 113.0}, {"member": "(11-20), with the current along [1-100]", "r²SCAN": 18.4, "PBEsol": 17.8, "RPBE": 19.6}, {"member": "(11-20), with the current at right angles to [1-100]", "r²SCAN": 105.0, "PBEsol": 98.1, "RPBE": 111.0}, {"member": "(10-11), with the current along [-12-10]", "r²SCAN": 21.2, "PBEsol": 20.2, "RPBE": 22.1}, {"member": "(10-11), with the current at right angles to [-12-10]", "r²SCAN": 106.0, "PBEsol": 97.9, "RPBE": 111.0}], "agreement": {"margin": 0.5, "all methods": {"on_each_member's_sign": {"agree": 8, "disagree": 0}, "on_each_pair's_order": {"agree": 25, "disagree": 0, "too_close_to_tell": 3}}, "PBEsol against r²SCAN": {"on_each_member's_sign": {"agree": 8, "disagree": 0}, "on_each_pair's_order": {"agree": 25, "disagree": 0, "too_close_to_tell": 3}, "mean_difference": -3.3, "mean_absolute_difference_as_percent_of_the_mean_size": 6.5, "mean_absolute_difference_in_changes_between_members_as_percent_of_their_mean_size": 7.7}, "RPBE against r²SCAN": {"on_each_member's_sign": {"agree": 8, "disagree": 0}, "on_each_pair's_order": {"agree": 25, "disagree": 0, "too_close_to_tell": 3}, "mean_difference": 2.73, "mean_absolute_difference_as_percent_of_the_mean_size": 5.3, "mean_absolute_difference_in_changes_between_members_as_percent_of_their_mean_size": 5.4}}}]}